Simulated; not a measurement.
{"formula": "Zn2In2Ga3", "space_group": "C2/m", "property": "relaxed structure and formation energy", "method": {"name": "r²SCAN", "program": "dft", "known_error": "On alloys and other crystals with few anions or none in our tests, it missed measured formation enthalpies by 0.05 eV per atom and volumes by 1.5% on average. Its competing phases and elements may have used any of our builds. Put on one zero, their energies agreed within 0.13 meV per atom in nine of ten, but about one magnetic run in fifty ended in another state."}, "notes": ["A learned potential took the relaxation's first steps, and DFT finished it. No distortion of lower symmetry was looked for, except any that an order of spins or orbitals brings, so the crystal may be unstable against one.", "The hull is built from a list of measured and predicted phases of these elements, in the same method. Most of those were relaxed by a learned potential and then loosely by DFT, which in a few left the potential's cell as it was.", "The states at the Fermi level are averaged over about 0.1 eV.", "A label such as Ga1 counts that element's sites, in the structure's order.", "The formation energy is relative to hcp Zn, tetragonal In and α-Ga.", "Our list of phases has no other structure of this formula, so none was compared."], "values": {"formation_energy_eV_per_atom": 0.093, "energy_above_hull_meV_per_atom": 98, "cohesive_energy_eV_per_atom": 2.23, "band_gap_eV": 0.0, "states_at_fermi_level_per_eV_per_atom": 0.34, "unenhanced_sommerfeld_coefficient_mJ_per_K2_per_mol_of_atoms": 0.81, "density_g_per_cm3": 6.94, "volume_Å3_per_atom": 19.48, "magnetic_order": "none", "dimensions_of_bonding": 3, "is_polar": false, "nearest_neighbours_Å": {"Zn–Zn": 2.5, "Zn–Ga": 2.66, "Zn–In": 2.78}, "neighbours": {"Zn": "1 Zn at 2.50 Å, 3 Ga (1 at 2.66 and 2 at 2.72 Å) and 5 In (1 at 2.78, 2 at 2.93 and 2 at 3.05 Å)", "In": "5 Zn (1 at 2.78, 2 at 2.93 and 2 at 3.05 Å) and 6 Ga at 3.17 to 3.34 Å", "Ga1": "2 Zn at 2.66 Å, 6 Ga (4 at 2.80 and 2 at 3.22 Å) and 4 In at 3.26 Å [distorted cuboctahedron]", "Ga2": "2 Zn at 2.72 Å, 5 Ga (2 at 2.80, 2 at 2.86 and 1 at 3.22 Å) and 4 In (2 at 3.17, 1 at 3.18 and 1 at 3.34 Å)"}, "shortest_distances_of_other_pairs_Å": {"In–In": 3.71}, "lowest_mixture_of_other_formulas": [{"formula": "ZnIn2", "space_group": "Fm-3m", "share_of_atoms": 0.429, "formation_energy_eV_per_atom": -0.011, "structure_is_from": "Alexandria"}, {"formula": "Ga", "share_of_atoms": 0.429}, {"formula": "Zn", "share_of_atoms": 0.143}], "energy_above_that_mixture_meV_per_atom": 98}, "structure": {"cell": {"a": 9.848, "b": 3.96, "c": 7.014, "beta": 94.36}, "sites": [["Zn", "4i", 0.0808, 0, 0.6461], ["In", "4i", 0.3639, 0, 0.6686], ["Ga", "2a", 0, 0, 0], ["Ga", "4i", 0.3226, 0, 0.1143]], "relaxed_in": "r²SCAN", "before_relaxation": {"source": "a calculated one from the Alexandria database", "space_group": "C2/m", "cell": {"a": 9.818, "b": 4.086, "c": 7.155, "beta": 93.55}, "sites": [["Zn", "4i", 0.0819, 0, 0.6455], ["In", "4i", 0.3673, 0, 0.6682], ["Ga", "2a", 0, 0, 0], ["Ga", "4i", 0.319, 0, 0.1168]]}}, "notes_on_the_results": {"notes": ["No moments survive from a start with parallel spins."]}, "run_times": {"relaxation_and_ground_state": ["The learned potential PET-MAD, first guess at the structure, which DFT may not use (7 atoms): 15 s on 4 vCPUs (AMD EPYC).", "r²SCAN single point, 3 runs (7 atoms): from 8 s (240 k-points, light settings) to 14 s (240 k-points, spin-polarised, light settings) on 4 vCPUs (AMD EPYC), summing to 33 s.", "r²SCAN single point (7 atoms, 750 k-points): 10 s on 16 vCPUs (AMD EPYC).", "r²SCAN relaxation, 2 runs (7 atoms): 18 s (288 k-points, 14 steps) and 23 s (750 k-points, 6 steps) on 16 vCPUs (AMD EPYC).", "r²SCAN single point with band energies (7 atoms, 320 k-points, bands at 451 k-points): 10 s on 16 vCPUs (AMD EPYC).", "Together these used 19 vCPU-minutes."]}}